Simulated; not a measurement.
{"material": "amorphous SiO₂/largely crystalline HfO₂ with an oxide layer of 50% Be and 50% P, at 3.6×10¹⁴ cations/cm²", "family": "thinner and thicker dipole layers between amorphous silica and largely crystalline hafnia", "design": {"dopant": "P", "codopant": "Be", "share": 50, "cations": 4}, "added_cations_1e14_per_cm2": {"Be": 1.81, "P": 1.81}, "method": "Learned potentials made this structure. NEP89 quenched the two films, and PET-MAD relaxed them, and then, with every mass set to 25 u, melted the middle of the stack at 5000 K, held it at 3200 K for 4.5 ps, cooled it to 1400 K in 9 ps and then to 100 K, and relaxed it. r²SCAN at 500 eV (PAW, Γ point, dipole correction) then relaxed it for up to 12 steps, towards 0.12 eV/Å. Atoms tagged 0 stayed where the potentials put them, and those tagged 2 moved as one body. The undoped stacks' and crystalline oxides' values were calculated beforehand in the DFT code, with the same PAW files. A threshold shift is the vacuum step of a blank, which is the same stack with a layer of HfO₂, less this stack's. In trials with P alone, at eight cations a cell, no chain of bonds joined the silica to the hafnia in 3 of 16 cells. The shift of such a cell is that of two separate faces with the oxide between them, and not of a bonded gate stack. The blank's layer has as many cations as this one. What HSE06 adds to the blank is taken from a blank with eight. No cell was tested for whether bonds still join the silica to the hafnia.", "check_against_measurements": "At this dose the method failed its check. With La, Al and Y, mean shifts from the blank were 0.165 V off, where predicting no shift gives 0.166, though the three came out in the measured order. From the stack with no layer, which wasn't the check's zero, they were 0.05 V off. The measured values were interpolated or scaled from other doses, and the other elements and quantities are unchecked at this one. No measured shift was compared for Be. No measured shift was compared for P.", "limits": "There is no silicon channel, gate metal or fixed charge, and the layer was put at the interface by hand. The potentials have no explicit long-range electrostatics. PET-MAD's energies favour large dipoles more than r²SCAN's do, so it probably exaggerates differences between layers. The slab's free faces can set its gap. The melt's height is fixed by an assumed volume for each oxide, which the added thickness mostly repeats.", "note": "This is one small glass. Its step scatters from glass to glass by 0.6 to 1.2 V, depending on the layer, so only the mean of many is a prediction. A state's shares are as the DFT code divides it among the atoms, and another division would give other shares.", "zero_of_the_shifts": "The blank only adds HfO₂ to HfO₂, which should shift nothing, yet its vacuum step lies 0.21 ± 0.05 V from that of the stack with no layer, for an unknown cause. So the zero of these shifts is unsure by about that much, and those from the blank were mostly more negative than the measured ones. This layer's mean shift is negative from the blank and positive from the stack with no layer, so the calculation doesn't show which way it moves a threshold.", "threshold_shift_of_all_cells_V": {"mean": -0.17, "standard_error": 0.089, "cells": 127, "mean_from_the_stack_with_no_layer": 0.041}, "r2SCAN": {"vacuum_step_hafnia_less_silica_eV": 0.844, "slab_gap_eV": 1.014, "highest_filled_state_shares": {"Si": 0.0, "O": 0.94, "Hf": 0.05, "Be": 0.0, "P": 0.0}, "lowest_empty_state_shares": {"Si": 0.54, "O": 0.46, "Hf": 0.0, "Be": 0.0, "P": 0.0}, "threshold_shift_V": -2.076, "largest_force_left_eV_per_angstrom": 0.067, "dopants": {"Be": {"effective_coordination_number": 2.92, "oxygen_bond_angstrom": 1.554, "share_of_its_oxygens_on_Si": 0.33, "share_of_its_oxygens_on_Hf": 0.67}, "P": {"effective_coordination_number": 3.92, "oxygen_bond_angstrom": 1.537, "share_of_its_oxygens_on_Si": 0.38, "share_of_its_oxygens_on_Hf": 0.5}}, "Si_O_Si_bridges": 42, "oxygens_on_one_Si": 11, "O_O_bonds": 0}, "structure_from_the_learned_potentials": {"cell_angstrom": [10.5, 10.5, 28.0], "elements": "Si Si O O Si O Si O Si Si O O O O O O Si O O Si O O Si O O O O O Si O O O O Si O O Si Si O O Si O Si Si O O Si Si O O O O O O Si O O O O O O O Si O O Si O Si Si O O Si O O O Hf Hf O Hf Hf O Hf Hf O O O O O O Hf O O O O O O O O O Hf Hf O O O Hf Hf O O O Hf O O O O Hf O Hf O O Hf Hf O Hf Hf Hf Hf O O O O O Hf O Hf O O O O O Hf O O O Hf Be O O O P P Be O O O O", "tags": "10101111000111100010000110110000000110011110001110101001110001100001000111221222111212212211122122212112111212222121112212112121112222112121112211111111111", "positions_angstrom": [[0.851, 5.639, 13.103], [3.743, 7.962, 6.308], [7.857, 8.009, 12.297], [6.683, 7.696, 8.203], [9.504, 7.84, 12.136], [1.332, 7.865, 9.633], [6.444, 8.231, 11.587], [2.718, 5.635, 9.294], [7.82, 4.75, 7.361], [2.595, 2.684, 7.638], [5.491, 1.182, 6.474], [1.792, 2.676, 15.166], [4.017, 4.402, 13.324], [3.636, 1.25, 14.297], [9.44, 0.42, 12.431], [7.615, 5.301, 8.88], [2.109, 6.927, 8.618], [10.08, 1.79, 8.474], [6.154, 6.984, 10.584], [6.416, 6.373, 9.088], [4.412, 10.348, 8.437], [3.906, 3.559, 7.957], [4.159, 0.345, 6.9], [5.719, 2.215, 18.98], [5.368, 8.468, 12.798], [9.396, 4.462, 7.198], [2.594, 2.413, 12.37], [6.152, 9.664, 10.564], [6.806, 7.455, 6.591], [1.114, 6.364, 7.486], [6.284, 1.548, 8.971], [2.072, 2.208, 9.074], [2.573, 7.153, 5.456], [4.028, 4.717, 9.078], [5.128, 5.672, 8.425], [0.076, 2.157, 10.848], [0.035, 8.812, 9.466], [6.64, 1.864, 7.406], [7.368, 5.939, 6.336], [1.741, 4.812, 11.999], [9.728, 1.999, 12.206], [10.154, 6.374, 12.188], [10.289, 10.214, 13.644], [9.496, 8.738, 6.663], [3.752, 9.564, 6.008], [1.523, 3.654, 6.964], [2.135, 1.769, 13.848], [0.694, 1.452, 9.562], [4.043, 4.055, 10.606], [0.493, 5.216, 5.268], [0.14, 4.97, 14.359], [6.892, 3.44, 7.128], [0.138, 2.492, 13.396], [9.544, 8.254, 8.224], [1.056, 6.641, 5.894], [9.582, 8.57, 10.701], [0.697, 10.312, 9.519], [9.335, 10.169, 14.944], [3.296, 7.754, 7.873], [2.926, 1.389, 6.747], [8.011, 1.134, 7.008], [1.297, 0.302, 13.772], [3.132, 3.939, 12.073], [10.473, 7.84, 5.711], [5.292, 7.533, 5.976], [9.605, 1.288, 6.98], [10.063, 10.273, 6.598], [5.648, 0.126, 9.422], [0.107, 3.94, 6.26], [7.954, 8.522, 6.121], [10.096, 2.412, 5.872], [2.733, 6.87, 15.113], [6.152, 9.602, 19.15], [3.048, 10.082, 18.743], [1.979, 4.107, 20.915], [8.699, 0.606, 22.297], [3.484, 1.447, 18.983], [4.697, 7.612, 20.721], [3.452, 0.608, 22.306], [6.113, 2.357, 21.196], [1.395, 2.076, 19.014], [0.015, 0.692, 18.263], [10.364, 3.181, 15.344], [9.95, 4.11, 20.71], [7.434, 7.839, 17.6], [9.948, 0.609, 20.714], [4.748, 2.361, 22.673], [6.519, 1.717, 13.762], [4.698, 0.612, 20.718], [0.866, 5.858, 21.196], [0.042, 4.227, 17.205], [4.303, 8.087, 17.294], [7.436, 3.894, 17.557], [9.947, 7.609, 20.711], [1.978, 7.61, 20.916], [9.892, 8.09, 16.644], [9.996, 2.36, 22.671], [7.556, 9.359, 22.72], [7.556, 5.854, 22.725], [3.184, 9.702, 16.834], [6.113, 9.358, 21.198], [8.856, 5.984, 18.93], [8.718, 2.012, 18.968], [2.305, 2.358, 22.732], [5.675, 7.706, 18.525], [5.213, 1.406, 15.333], [3.498, 3.512, 18.195], [2.306, 9.359, 22.731], [1.196, 10.165, 16.837], [3.45, 7.608, 22.308], [7.228, 0.608, 20.905], [4.698, 4.115, 20.721], [1.978, 0.608, 20.918], [0.385, 9.242, 19.142], [0.865, 2.358, 21.2], [6.819, 0.384, 16.52], [5.51, 3.97, 17.821], [5.69, 5.715, 18.861], [9.997, 9.354, 22.671], [8.702, 7.604, 22.297], [9.073, 4.084, 18.599], [7.555, 2.356, 22.72], [9.414, 7.857, 18.615], [7.221, 0.777, 18.485], [0.864, 9.357, 21.199], [8.1, 9.233, 16.155], [7.228, 4.108, 20.906], [4.69, 9.626, 15.013], [5.24, 3.449, 15.755], [1.975, 6.665, 13.721], [7.225, 7.606, 20.913], [3.45, 4.108, 22.307], [9.997, 5.855, 22.668], [8.701, 4.105, 22.296], [1.21, 5.851, 19.077], [8.717, 9.946, 18.081], [4.748, 5.859, 22.682], [8.387, 3.017, 14.761], [2.305, 5.859, 22.727], [1.92, 4.696, 17.744], [10.352, 8.645, 13.231], [4.116, 1.054, 17.057], [4.75, 9.36, 22.677], [6.111, 5.856, 21.204], [5.179, 4.144, 14.223], [8.257, 2.767, 12.24], [6.722, 8.207, 14.91], [6.576, 4.2, 13.494], [7.434, 2.954, 13.595], [5.298, 8.375, 14.407], [0.717, 8.8, 16.291], [4.358, 7.176, 14.678], [10.013, 1.708, 16.686], [2.712, 5.717, 16.238], [2.079, 8.216, 15.751]]}, "structure_after_r2SCAN": {"cell_angstrom": [10.5, 10.5, 28.0], "elements": "Si Si O O Si O Si O Si Si O O O O O O Si O O Si O O Si O O O O O Si O O O O Si O O Si Si O O Si O Si Si O O Si Si O O O O O O Si O O O O O O O Si O O Si O Si Si O O Si O O O Hf Hf O Hf Hf O Hf Hf O O O O O O Hf O O O O O O O O O Hf Hf O O O Hf Hf O O O Hf O O O O Hf O Hf O O Hf Hf O Hf Hf Hf Hf O O O O O Hf O Hf O O O O O Hf O O O Hf Be O O O P P Be O O O O", "tags": "10101111000111100010000110110000000110011110001110101001110001100001000111221222111212212211122122212112111212222121112212112121112222112121112211111111111", "positions_angstrom": [[1.007, 5.803, 13.019], [3.743, 7.962, 6.308], [7.922, 8.0, 12.267], [6.683, 7.696, 8.203], [9.569, 7.916, 12.095], [1.334, 7.885, 9.615], [6.517, 8.246, 11.556], [2.711, 5.621, 9.268], [7.82, 4.75, 7.361], [2.595, 2.684, 7.638], [5.491, 1.182, 6.474], [1.885, 2.759, 15.04], [4.093, 4.52, 13.259], [3.816, 1.42, 14.142], [9.537, 0.552, 12.246], [7.615, 5.301, 8.88], [2.109, 6.927, 8.618], [10.08, 1.79, 8.474], [6.178, 6.993, 10.578], [6.416, 6.373, 9.088], [4.412, 10.348, 8.437], [3.906, 3.559, 7.957], [4.159, 0.345, 6.9], [5.982, 2.526, 18.753], [5.46, 8.612, 12.726], [9.396, 4.462, 7.198], [2.654, 2.525, 12.257], [6.218, 9.653, 10.49], [6.806, 7.455, 6.591], [1.114, 6.364, 7.486], [6.284, 1.548, 8.971], [2.072, 2.208, 9.074], [2.573, 7.153, 5.456], [4.028, 4.717, 9.078], [5.128, 5.672, 8.425], [0.146, 2.317, 10.772], [0.045, 8.841, 9.451], [6.64, 1.864, 7.406], [7.368, 5.939, 6.336], [1.86, 4.955, 11.908], [9.783, 2.152, 12.114], [10.28, 6.487, 12.107], [10.418, 10.377, 13.465], [9.496, 8.738, 6.663], [3.752, 9.564, 6.008], [1.523, 3.654, 6.964], [2.292, 1.862, 13.747], [0.702, 1.473, 9.561], [4.132, 4.093, 10.578], [0.493, 5.216, 5.268], [0.328, 5.138, 14.281], [6.892, 3.44, 7.128], [0.171, 2.593, 13.323], [9.544, 8.254, 8.224], [1.056, 6.641, 5.894], [9.554, 8.64, 10.651], [0.719, 10.335, 9.502], [9.491, 10.402, 14.764], [3.296, 7.754, 7.873], [2.926, 1.389, 6.747], [8.011, 1.134, 7.008], [1.451, 0.415, 13.549], [3.212, 4.041, 12.027], [10.473, 7.84, 5.711], [5.292, 7.533, 5.976], [9.605, 1.288, 6.98], [10.063, 10.273, 6.598], [5.653, 0.13, 9.417], [0.107, 3.94, 6.26], [7.954, 8.522, 6.121], [10.096, 2.412, 5.872], [2.873, 7.059, 14.997], [6.42, 9.946, 18.932], [3.305, 10.35, 18.607], [2.315, 4.449, 20.694], [9.034, 0.948, 22.076], [3.773, 1.732, 18.797], [5.033, 7.954, 20.5], [3.788, 0.95, 22.085], [6.448, 2.7, 20.975], [1.666, 2.419, 18.775], [0.262, 0.978, 18.116], [10.463, 3.34, 15.234], [10.285, 4.452, 20.49], [7.679, 8.126, 17.455], [10.284, 0.951, 20.493], [5.084, 2.704, 22.452], [6.657, 1.956, 13.574], [5.033, 0.954, 20.498], [1.201, 6.2, 20.975], [0.23, 4.425, 17.062], [4.536, 8.331, 17.126], [7.674, 4.175, 17.364], [10.282, 7.952, 20.49], [2.314, 7.952, 20.695], [10.108, 8.379, 16.474], [10.332, 2.703, 22.45], [7.892, 9.701, 22.499], [7.891, 6.196, 22.504], [3.383, 9.934, 16.716], [6.448, 9.7, 20.977], [9.1, 6.299, 18.786], [8.977, 2.345, 18.85], [2.641, 2.701, 22.511], [5.906, 8.032, 18.371], [5.402, 1.634, 15.19], [3.783, 3.781, 18.022], [2.642, 9.701, 22.51], [1.418, 10.465, 16.629], [3.786, 7.951, 22.087], [7.563, 0.95, 20.684], [5.034, 4.458, 20.5], [2.313, 0.951, 20.697], [0.657, 9.562, 18.921], [1.201, 2.7, 20.979], [7.016, 0.653, 16.32], [5.758, 4.302, 17.654], [5.98, 6.044, 18.67], [10.333, 9.697, 22.45], [9.037, 7.947, 22.076], [9.278, 4.396, 18.464], [7.89, 2.698, 22.498], [9.655, 8.156, 18.442], [7.501, 1.121, 18.274], [1.2, 9.7, 20.978], [8.28, 9.495, 16.021], [7.564, 4.45, 20.685], [4.825, 9.827, 14.886], [5.447, 3.668, 15.583], [2.124, 6.865, 13.588], [7.56, 7.948, 20.692], [3.786, 4.45, 22.086], [10.332, 6.198, 22.447], [9.036, 4.448, 22.074], [1.483, 6.151, 18.851], [8.95, 10.249, 17.918], [5.083, 6.201, 22.462], [8.481, 3.335, 14.588], [2.64, 6.201, 22.506], [2.113, 4.862, 17.616], [10.447, 8.792, 13.099], [4.309, 1.295, 16.879], [5.085, 9.703, 22.456], [6.446, 6.198, 20.983], [5.318, 4.345, 14.095], [8.364, 2.988, 12.074], [6.863, 8.415, 14.814], [6.666, 4.441, 13.27], [7.54, 3.212, 13.422], [5.434, 8.556, 14.339], [0.926, 9.083, 16.135], [4.512, 7.342, 14.594], [10.069, 1.892, 16.532], [2.86, 5.87, 16.072], [2.266, 8.422, 15.637]]}, "run_times": ["melt and quench of 2 cells with the learned potential PET-MAD, 64 runs (155 atoms): 3,953 to 5,178 s each on 4 vCPUs (AMD EPYC).", "r²SCAN relaxation, 128 runs (155 atoms): 99 to 904 s each on 16 vCPUs (AMD EPYC, Intel Xeon).", "HSE06 single point, 3 runs (155 atoms): 358 to 512 s each on 16 vCPUs (AMD EPYC)."]}